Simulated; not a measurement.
{"formula": "SrTiO3", "space_group": "Pm-3m", "property": "a dopant's or impurity's charge states, levels and formation energy", "of": {"defect": "K on Ti's site"}, "series": ["Guests on Ti's site in SrTiO3 (Pm-3m)", "K on Ti's site in different crystals"], "results": {"r²SCAN": {"method": {"name": "r²SCAN supercell at one k-point, searched from several starting structures in PBEsol, corrected for its size, and set against HSE06's band edges, with the energies of the states that are stable or nearly so from a larger supercell of 130 atoms", "program": "VASP 6.6.1 for the supercells and the alignment of the band edges, and our DFT code for the host's permittivities, gap in HSE06 and competing phases, with our own scripts for the search, the relaxations and the size correction", "known_error": "As it's run here, against 16 measured levels of s and p elements on a site (12 in Si or Ge), this method was 0.09 eV off on average, or 7% of the gap (34% at worst), where guessing mid-gap is 31% off. That passed our mark. It gave no value for 2 more. The tests of the method as it's run here weren't blind: the calculation, and our rules for which values count, were refined after results on those cases had been seen, though nothing was fitted to them. Formation energies were checked only for 8 interstitial 3d metals in Si, and were 0.43 eV (16%) from measured ones on average, and mostly too low.", "formation_energies": "They are VASP's, all lowered by 0.10 eV, which is our DFT code's difference from it on single points at a charge of −3, each with its own elements. That is because VASP's PAW files here are lighter."}, "values": {"host_band_gap_in_HSE06_eV": 3.33, "stable_charges": [-1, -3], "further_charges_may_be_stable": true, "transition_levels": [{"charges": "-1/-3", "above_valence_band_eV": 1.34, "below_conduction_band_eV": 1.99}], "formation_energy_with_fermi_level_at_valence_band_top_eV": {"-1": 6.5, "-2": 8.26, "-3": 9.17}, "formation_energy_with_fermi_level_in_mid_gap_eV": 4.18, "growth_for_these_energies": {"favours_the_defect": "most", "chemical_potentials_from_elements_at_0_K_eV": {"K": -1.89, "Ti": -8.87}, "in_equilibrium_with": ["O₂ gas at 1000 K and 1 bar", "solid K₂TiO₃ from the Materials Project", "solid Sr₄Ti₃O₁₀ from the Materials Project"]}}, "bader_charges": {"method": "Bader's partition of r²SCAN's density in our DFT code, on VASP's structures and spins, in units of e. They are usually much smaller than formal charges.", "by_the_cell's_charge": {"−1": {"guest": 0.78, "atom_that_it_replaces": 2.34, "nearest_neighbours": [{"element": "O", "count": 6, "mean_charge": -1.17, "in_the_perfect_crystal": -1.32}]}, "−3": {"guest": 0.75, "atom_that_it_replaces": 2.34, "nearest_neighbours": [{"element": "O", "count": 6, "mean_charge": -1.27, "in_the_perfect_crystal": -1.32}]}}}, "second_code": {"method": "Our DFT code repeated the stable states in r²SCAN as single points on VASP's structures and spins, with its own PAW files and its own energies of the elements. It then searched each for a lower electronic state, with the spin free and the atoms held. The structures, the band edges, any change in a larger supercell and any hydrogen-like estimate are taken from the first calculation, so those aren't checked.", "levels_above_valence_band": {"(−1/−3)": {"VASP_eV": 1.34, "dft_eV": 1.35, "difference_as_percent_of_the_gap": 0.3}}, "formation_energy_from_the_elements_in_mid_gap": {"VASP_eV": 11.26, "dft_eV": 11.16, "difference_as_percent": -0.9}, "search_by_charge": {"−1": "It found no state more than 0.05 eV lower.", "−3": "It found no state more than 0.05 eV lower."}}}, "HSE06": {"method": {"name": "HSE06 supercell at one k-point, with the atoms relaxed from where r²SCAN left them after a search in PBEsol, and corrected for its size, with r²SCAN's changes of energy in a larger supercell of 130 atoms", "program": "Our DFT code, after the semilocal runs in VASP 6.6.1, with our own scripts for the search, the relaxations and the size correction", "known_error": "As it's run here, against 18 measured levels of s and p elements on a site (13 in Si or Ge), this method was 0.08 eV off on average, or 9% of the gap (36% at worst), and mostly too high, where guessing mid-gap is 32% off. That passed our mark. The tests of the method as it's run here weren't blind: the calculation, and our rules for which values count, were refined after results on those cases had been seen, though nothing was fitted to them."}, "values": {"host_band_gap_eV": 3.33, "stable_charges": null, "transition_levels": [{"charges": "0/-1", "above_valence_band_eV": null, "below_conduction_band_eV": null}, {"charges": "-1/-3", "above_valence_band_eV": 1.38, "below_conduction_band_eV": 1.95}]}}, "DD-RSH-CAM": {"method": {"name": "DD-RSH-CAM supercell at one k-point, with the atoms relaxed from where r²SCAN left them after a search in PBEsol, and corrected for its size, with r²SCAN's changes of energy in a larger supercell of 130 atoms", "program": "Our DFT code, after the semilocal runs in VASP 6.6.1, with our own scripts for the search, the relaxations and the size correction", "known_error": "As it's run here, against 16 measured levels of s and p elements on a site (13 in Si or Ge), this method was 0.10 eV off on average, or 10% of the gap (42% at worst), and mostly too high, where guessing mid-gap is 31% off. That passed our mark. It gave no value for 2 more. The tests of the method as it's run here weren't blind: the calculation, and our rules for which values count, were refined after results on those cases had been seen, though nothing was fitted to them."}, "values": {"host_band_gap_eV": 4.27, "stable_charges": null, "transition_levels": [{"charges": "0/-1", "above_valence_band_eV": null, "below_conduction_band_eV": null}, {"charges": "-1/-3", "above_valence_band_eV": 1.91, "below_conduction_band_eV": 2.36}]}}}, "formation_energy_from_the_elements_in_mid_gap": {"about": "The guest comes from its element at 0 K, and any atom that it replaces returns to its own, so no compound limits their chemical potentials. The Fermi level is in the middle of HSE06's gap, and each method has its own lowest charge there. The elements have r²SCAN's structures and magnetic orders in each method, but for weak moments and moves worth under 0.05 eV, and any change that r²SCAN found in a larger supercell is added in each. Unless it's noted otherwise, the r²SCAN and rev-vdW-DF2 values are VASP's, shifted by our DFT code's difference from it on single points in r²SCAN. The HSE06 value comes from the same code and supercells as its levels, with no dispersion forces. The rev-vdW-DF2 value comes from single points in VASP on r²SCAN's structures and spins, at each charge within 0.5 eV of the lowest in r²SCAN. HSE06's and rev-vdW-DF2's formation energies haven't been checked against measurements.", "r²SCAN": {"program": "VASP, shifted towards our DFT code", "charge": -3, "energy_eV": 11.16}, "HSE06": {"no_value": "It isn't settled in this method."}, "rev-vdW-DF2": {"program": "VASP, shifted towards our DFT code", "charge": -3, "energy_eV": 10.42}, "agreement": {"on_the_sign": "they agree", "spread_eV": 0.74, "spread_as_percent_of_the_mean_size": 7}}, "explaining_quantities": {"about": "These are for the first supercell, and the charges that came out stable, except those whose energy is only an estimate. Each functional relaxes from the last one's structure, and stops once it's predicted to gain under 8 meV more (16 in r²SCAN, after its first step), so distances may be a few hundredths of an Å off its own minimum, or still the last one's. One k-point can split bonds that should be equal, by as much as 6% for a soft centre in a narrow gap, and so a splitting of that size doesn't show a real distortion. A guest's move off its site may be false too. Orbitals are Kohn–Sham ones at the supercell's one k-point, which misses the band edges, and count from that functional's own valence-band top with no correction for the cell's charge, so they aren't transition levels. The nearest atoms needn't all be bonded.", "host_band_edges_on_r²SCAN's_structure_with_the_mean_potentials_aligned": {"r²SCAN": {"valence_band_top_eV": 0.0, "conduction_band_bottom_eV": 2.24}, "HSE06": {"valence_band_top_eV": -0.7, "conduction_band_bottom_eV": 2.63}}, "r²SCAN": {"moments_and_shares": "within VASP's atomic spheres", "nearest_atoms_of_the_replaced_atom_Å": {"O": [1.95, 1.95, 1.95, 1.95, 1.95, 1.95]}, "by_charge": {"-1": {"nearest_atoms_Å": {"O": [2.3, 2.3, 2.34, 2.35, 2.36, 2.79]}, "guest_off_its_site_Å": 0.74, "largest_move_of_a_host_atom_Å": 1.52, "the_cell's_moment_μB": 0, "highest_filled_orbital": {"eV": -0.37, "percent_on_the_guest": 0}, "lowest_empty_orbital": {"eV": 2.9, "percent_on_the_guest": 0}}, "-3": {"nearest_atoms_Å": {"O": [2.24, 2.25, 2.25, 2.26, 2.27, 2.27]}, "guest_off_its_site_Å": 0.03, "largest_move_of_a_host_atom_Å": 0.53, "the_cell's_moment_μB": 0, "highest_filled_orbital": {"eV": -0.36, "percent_on_the_guest": 2}, "lowest_empty_orbital": {"eV": 2.93, "percent_on_the_guest": 0}}}}, "HSE06": {"moments_and_shares": "Hirshfeld's and Voronoi's, in our DFT code", "nearest_atoms_of_the_replaced_atom_Å": {"O": [1.95, 1.95, 1.95, 1.95, 1.95, 1.95]}, "by_charge": {"-1": {"is_settled": false, "nearest_atoms_Å": {"O": [2.34, 2.36, 2.39, 2.78]}, "guest_off_its_site_Å": 0.69, "largest_move_of_a_host_atom_Å": 1.51, "the_cell's_moment_μB": 0, "highest_filled_orbital": {"eV": -0.45, "percent_on_the_guest": 0}, "lowest_empty_orbital": {"eV": 4.07, "percent_on_the_guest": 0}}, "-3": {"is_settled": false, "nearest_atoms_Å": {"O": [2.26, 2.27, 2.27, 2.28, 2.28, 2.29]}, "guest_off_its_site_Å": 0.01, "largest_move_of_a_host_atom_Å": 0.54, "the_cell's_moment_μB": 0, "highest_filled_orbital": {"eV": -0.46, "percent_on_the_guest": 1}, "lowest_empty_orbital": {"eV": 4.09, "percent_on_the_guest": 0}}}}, "DD-RSH-CAM": {"moments_and_shares": "Hirshfeld's and Voronoi's, in our DFT code", "nearest_atoms_of_the_replaced_atom_Å": {"O": [1.95, 1.95, 1.95, 1.95, 1.95, 1.95]}, "by_charge": {"-1": {"is_settled": false, "nearest_atoms_Å": {"O": [2.32, 2.34, 2.35, 2.41, 2.75]}, "guest_off_its_site_Å": 0.64, "largest_move_of_a_host_atom_Å": 1.49, "the_cell's_moment_μB": 0, "highest_filled_orbital": {"eV": -0.44, "percent_on_the_guest": 0}, "lowest_empty_orbital": {"eV": 5.03, "percent_on_the_guest": 0}}, "-3": {"is_settled": false, "nearest_atoms_Å": {"O": [2.26, 2.27, 2.27, 2.28, 2.29, 2.29]}, "guest_off_its_site_Å": 0.01, "largest_move_of_a_host_atom_Å": 0.53, "the_cell's_moment_μB": 0, "highest_filled_orbital": {"eV": -0.46, "percent_on_the_guest": 0}, "lowest_empty_orbital": {"eV": 5.05, "percent_on_the_guest": 0}}}}}, "structure": {"host": {"relaxed_in": "r²SCAN", "relaxed_by": "our DFT code", "cell": {"a": 3.907}, "sites": [["Sr", "1a", 0, 0, 0], ["Ti", "1b", 0.5, 0.5, 0.5], ["O", "3c", 0, 0.5, 0.5]], "starting_structure": "a measured one from the Crystallography Open Database"}, "defect_in_r²SCAN": {"supercell_vectors_Å": [[3.907, 7.813, 3.907], [3.907, 3.907, -7.813], [-3.907, 7.813, -3.907]], "the_16_nearest_atoms_from_the_guest_by_charge_Å": {"-1": [["O", 2.19, 0.33, -0.62], ["O", 0.16, -2.04, -1.04], ["O", -0.1, 2.27, -0.57], ["O", -2.14, 0.03, -0.98], ["O", -1.28, 0.09, 1.98], ["O", 0.15, 0.28, -2.77], ["Sr", 2.13, -1.99, 1.21], ["Sr", -2.12, -2.06, 1.18], ["Sr", 2.04, 2.15, 1.21], ["Sr", -2.06, 2.23, 1.12], ["O", 1.91, 0.02, 2.7], ["Ti", 0.19, 0.11, 3.32], ["O", 0.14, 2.05, 2.96], ["Sr", -1.85, -1.79, -2.63], ["Sr", -1.81, 2.02, -2.55], ["Sr", 1.97, -1.73, -2.66]], "-3": [["O", -0.27, -0.28, 2.2], ["O", 2.2, 0.46, 0.07], ["O", 0.11, 0.39, -2.22], ["O", 0.28, -2.22, -0.31], ["O", -2.24, -0.37, -0.14], ["O", -0.41, 2.23, 0.23], ["Sr", 1.89, -1.93, 1.91], ["Sr", -1.94, 1.93, -1.91], ["Sr", 1.91, 1.98, 1.98], ["Sr", -1.99, -2.0, 1.89], ["Sr", 1.94, 2.01, -1.93], ["Sr", 1.98, -1.9, -2.02], ["Sr", -1.95, -1.99, -1.97], ["Sr", -2.01, 1.89, 2.02], ["Ti", 3.91, -0.02, 0.01], ["Ti", -0.02, 0.02, 3.93]]}}}, "notes": {"on all the methods": ["The perfect crystal gains by a distortion that a defect or a carrier set off in another calculation, so it is probably unstable at 0 K. These numbers count from the undistorted form, and a state whose cell has taken up that distortion comes out too low.", "Charges from −1 to −3 were calculated, in a supercell of 60 atoms whose images lie 9.6 Å apart. There, at one mean-value k-point, away from Γ, VASP relaxed 33 defect structures with PBEsol, and then, with r²SCAN, the best at each charge that the defect held. A relaxation stops, often at its first step in the second functional, once it is predicted to gain under 4 meV more in the first or 8 meV in the second (16 after its first step), and that gain is counted. One that runs out of steps may have up to 50 meV left. The size correction (after Kumagai and Oba) uses a static permittivity taken as over 200. In our DFT code's perturbation theory with r²SCAN a polar vibration is imaginary, at 91i cm⁻¹, so the crystal has no static permittivity of its own, and that vibration is taken as real and very soft. Of the structures in PBEsol, 20 began from random distortions, at charges of −1, −2 and −3. Where PBEsol left other forms near the best there, the lowest few were relaxed in r²SCAN too. Last, three in PBEsol began from the best structure of a nearby charge. That stage found no clearly lower state that is counted.", "This K has no valence electron left to give once the defect's charge is −3, so at −1 the further holes are on the host's atoms.", "Only the nearest neighbours are listed, so longer bonds may be left out.", "Every value leaves out spin–orbit coupling, which in r²SCAN narrows the host's gap by 0.02 eV (1%).", "The host was relaxed with its symmetry kept. On a coarser k-mesh that both codes took, VASP's gap with the supercell's PAW files differs from our DFT code's in HSE06 by −0.077 eV (−2.3%), and in DD-RSH-CAM by −0.089 eV (−2.1%). The conduction-band bottom is set by our DFT code's gap, so depths below it from VASP's cells would change by as much against VASP's own.", "DD-RSH-CAM's share of exact exchange comes from the electronic permittivity in r²SCAN, and wasn't made self-consistent. Fitted to the screening in the random-phase approximation on r²SCAN's bands, its inverse range is 1.43 Å⁻¹.", "The search can still miss a lower structure. In 91 settled defects of a random sample, twelve further random starting structures at each charge that they held lowered the least energy at some Fermi level by over 0.1 eV in 11, in r²SCAN's first supercell. The median of those falls was 0.4 eV (17% of the gap), and the largest 1.9 eV. Counting unstable charges too, 27 of 424 states fell by over 0.1 eV. This record's values include no such further random structures.", "To scale any error here, 0.1 eV is 3% of this crystal's gap in HSE06. The tests and other runs of ours that the methods' notes cite mostly used earlier builds of the programs."], "on r²SCAN": ["Aligned by the mean electrostatic potential, HSE06's valence-band top lies 0.70 eV below r²SCAN's, and its conduction-band bottom 0.39 eV above r²SCAN's, whose gap is 2.24 eV with the supercell's settings. Unless it is said below, a deep level stays put while those edges move, so its depth changes by that edge's shift.", "With r²SCAN, VASP also relaxed the states that are stable or nearly so in a larger supercell, of 130 atoms whose images lie 12.4 Å apart, and corrected them likewise. That changed their energies by −0.11 eV at −1, −0.06 eV at −2 and 0.00 eV at −3. The results include those changes, while the structures and the relaxation that follows a capture are the first cell's. Any other charge takes the change of the nearest one that was repeated. Counting from the valence-band top, the first cell alone gave (0/−1) not settled; (−1/−3) at 1.28 eV.", "The level (−1/−3) takes more than one electron at once (negative U), and there the charge −2 lies 0.43 eV higher. It isn't known whether the defect can turn positive.", "At a charge of −3, it has 6 O at 2.24 to 2.27 Å, where Ti had 6 O at 1.95 Å. At a charge of −1, it has 6 O at 2.30 to 2.79 Å, where Ti had 6 O at 1.95 Å, and lies 0.7 Å off the site, and one O atom has moved 1.5 Å away from the defect's site, and two O have formed a bond of 1.47 Å.", "At a charge of −2 the defect can capture a hole from the valence-band top, which frees 1.76 eV. Its luminescence isn't settled, since in one parabola the forces would account for under half of the relaxation within the cell (as where a bond forms or breaks, or more rarely where one k-point sets the two states' unlike orientations apart in energy). The atoms then move, by 6.6 amu^½ Å in mass-weighted distance. Any error in HSE06's gap passes into these energies. The two charges' structures weren't found in matching places and orientations, and copies that are alike in the crystal can differ in energy in this supercell at its one k-point. So the final state was relaxed again from its copy nearest the initial structure, and ended 0.05 eV lower. This capture is at the level (−1/−2), 1.76 eV above the valence-band top and 1.57 eV below the conduction-band bottom. That isn't among the levels above, since the state at a charge of −2 misses being stable by 0.43 eV where it comes nearest. In that state, with one unpaired electron and 84% of the atoms' spin on two O, it has 6 O at 2.25 to 2.43 Å, where Ti had 6 O at 1.95 Å, and lies 0.3 Å off the site, and one O atom has moved 1.0 Å away from the defect's site.", "These further numbers aren't settled. With a calculated band mass of 1.6 free-electron masses, a hydrogen-like model would bind the hole at a charge of 0 by under 0.01 eV.", "No charge more positive than −1 was calculated. The defect may rearrange again to take more carriers, so which of those are stable isn't known.", "These numbers aren't settled, and are only for information. With the Fermi level at the valence-band top, the formation energy came out at 6.50 eV or less at a charge of 0. A bound isn't a run's energy, but that of the next charge with a weakly bound carrier added.", "O₂ is taken as no richer than at 1000 K and 1 bar, and all else is at 0 K. With the Fermi level less than 0.27 eV below the conduction-band bottom its energy is below zero, so it would form until it had pushed the Fermi level back.", "The supercell's shape and volume were held, and the strain around this K reaches its images, so the formation energies may be too high or too low.", "In such a compound of Ti, HSE06's gap may be too wide as well as too narrow, and the levels' depths err with it. The edges' error also passes into the formation energies of charged states, and of those with a shallow or localised carrier.", "The chemical potentials rest on energies at 0 K in r²SCAN, by our DFT code, of the elements, the host and any competing phases, each relaxed within its symmetry and searched for lower magnetic states in small cells. Those phases were picked from lists of known and predicted crystals by earlier calculations and learned potentials' estimates, so one may have been missed. Unmeasured cells that seem to be only the host with a little of the guest weren't counted.", "Between the charges −1 and −3 this K's Bader charge changes by only 0.03 e, so the carriers that make that difference probably lie mostly on the host's atoms."], "on HSE06": ["Our DFT code then relaxed the perfect cell and four of the defect's structures in HSE06, on the same lattice. The perfect cell's atoms hardly moved. The valence-band top is the perfect cell's highest level, moved by HSE06's step from its k-point to the true top, and the gap of 3.3 eV is HSE06's by our DFT code.", "The study in r²SCAN has these doubts. No charge more positive than −1 was calculated. The defect may rearrange again to take more carriers, so which of those are stable isn't known. The hybrid started only from its structures, so a level beside a charge of 0 isn't settled here either.", "At each structure's end our DFT code searched for a lower electronic state, with the net spin free. The atoms were held in that search, so it can miss a state that is lower only once they have moved. For the states that count it found none more than 0.03 eV lower.", "With r²SCAN, VASP also relaxed the states that are stable or nearly so in a larger supercell, of 130 atoms whose images lie 12.4 Å apart, and corrected them likewise. That changed their energies by −0.11 eV at −1, −0.06 eV at −2 and 0.00 eV at −3. HSE06 wasn't run in that cell, and its energies at those charges are given the same changes. Any other charge takes the change of the nearest one that was repeated.", "As the Fermi level rises through the gap, the defect's charge seems to go from 0 to −1, then −3. (0/−1) isn't settled: at a charge of 0, its hole might trap itself in so polar a crystal, and no distortion that would trap it was calculated. (−1/−3) lies 1.38 eV above the valence-band top and 1.95 eV below the conduction-band bottom. It takes more than one electron at once (negative U), and there the charge −2 lies 0.63 eV higher. It isn't known whether the defect can turn positive.", "Counting from the valence-band top, the study from r²SCAN's energies, in the same gap, has (0/−1) not settled; (−1/−3) at 1.34 eV. Not all of that study's levels are settled.", "At a charge of −3, it has 6 O at 2.26 to 2.29 Å, where Ti had 6 O at 1.95 Å.", "The defect's own relaxation in HSE06 gained 0.11 eV at −1, 0.11 eV at −2 and 0.07 eV at −3.", "In such a compound of Ti, HSE06's gap may be too wide as well as too narrow, and the levels' depths err with it."], "on DD-RSH-CAM": ["Our DFT code then relaxed the perfect cell and four of the defect's structures in DD-RSH-CAM, on the same lattice. The perfect cell's atoms hardly moved. The valence-band top is the perfect cell's highest level, moved by DD-RSH-CAM's step from its k-point to the true top, and the gap of 4.3 eV is DD-RSH-CAM's by our DFT code. DD-RSH-CAM's share of exact exchange falls from 100% at short range to 18% at long range, which is the inverse of the crystal's electronic permittivity, and is half way between at 0.3 Å. Where a band edge is made of d levels whose shell isn't full, DD-RSH-CAM's gap can be far too wide: by 1 to 3 eV in the monoxides from MnO to NiO (Liu et al., 2020, J. Phys.: Condens. Matter 32, 015502). In our tests it is 0.7 eV too wide in TiO₂, whose shell is empty, and in LiCoO₂, whose cobalt has no moment, it is 6.5 eV where HSE06 gives 4.2.", "The study in r²SCAN has these doubts. No charge more positive than −1 was calculated. The defect may rearrange again to take more carriers, so which of those are stable isn't known. The hybrid started only from its structures, so a level beside a charge of 0 isn't settled here either.", "At each structure's end our DFT code searched for a lower electronic state, with the net spin free. The atoms were held in that search, so it can miss a state that is lower only once they have moved. For the states that count it found none more than 0.03 eV lower.", "With r²SCAN, VASP also relaxed the states that are stable or nearly so in a larger supercell, of 130 atoms whose images lie 12.4 Å apart, and corrected them likewise. That changed their energies by −0.11 eV at −1, −0.06 eV at −2 and 0.00 eV at −3. DD-RSH-CAM wasn't run in that cell, and its energies at those charges are given the same changes. Any other charge takes the change of the nearest one that was repeated.", "As the Fermi level rises through the gap, the defect's charge seems to go from 0 to −1, then −3. (0/−1) isn't settled: at a charge of 0, its hole might trap itself in so polar a crystal, and no distortion that would trap it was calculated. (−1/−3) lies 1.91 eV above the valence-band top and 2.36 eV below the conduction-band bottom. It takes more than one electron at once (negative U), and there the charge −2 lies 0.55 eV higher. It isn't known whether the defect can turn positive.", "Counting from the valence-band top, the study from r²SCAN's energies, in HSE06's gap of 3.3 eV, has (0/−1) not settled; (−1/−3) at 1.34 eV. That puts (−1/−3) 1.99 eV below HSE06's conduction-band bottom. Not all of that study's levels are settled.", "At a charge of −3, it has 6 O at 2.26 to 2.29 Å, where Ti had 6 O at 1.95 Å.", "The defect's own relaxation in DD-RSH-CAM gained 0.22 eV at −1, 0.18 eV at −2 and 0.14 eV at −3."]}, "run_times": ["HSE06 single point, with a search for lower states, in our DFT code (60 atoms): 207 s on 8 vCPUs (AMD EPYC).", "HSE06 relaxation, with a search for lower states, in our DFT code, 5 runs (60 atoms): 83 to 667 s each on 8 vCPUs (AMD EPYC, Intel Xeon).", "HSE06 band edges of the host in our DFT code (5 atoms): 6 s on 16 vCPUs (AMD EPYC).", "DD-RSH-CAM single point, with a search for lower states, in our DFT code (60 atoms): 386 s on 8 vCPUs (AMD EPYC).", "DD-RSH-CAM relaxation, with a search for lower states, in our DFT code, 5 runs (60 atoms): 120 to 1,284 s each on 8 vCPUs (AMD EPYC, Intel Xeon).", "DD-RSH-CAM band edges of the host in our DFT code (5 atoms): 7 s on 16 vCPUs (AMD EPYC).", "HSE06 single point of a reference in our DFT code, 2 runs (1 to 2 atoms): 16 to 37 s each on 8 vCPUs (AMD EPYC).", "r²SCAN single point, with a search for lower states, in our DFT code, 3 runs (60 atoms): 38 to 43 s each on 8 vCPUs (AMD EPYC).", "r²SCAN single point of a reference in our DFT code, 2 runs (1 to 2 atoms): 4 to 6 s each on 8 vCPUs (AMD EPYC)."]}